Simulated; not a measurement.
{"formula": "CaAgAu2Zn4", "space_group": "R-3m", "property": "orbital make-up of the electronic states", "method": {"name": "r²SCAN, with Löwdin's projections of the states", "program": "our DFT code", "known_error": "In our tests on 61 crystals, our DFT code and VASP agreed within 0.05 eV on a centre and 1 point on a share nine times in ten, but another choice of orbitals often changes a share by 10 to 60% of itself, and typically moves a centre by 0.1 eV, or by 0.3 for an early metal's d and 0.7 for a metal's p."}, "notes": ["Our DFT code projects the states on free atoms' orbitals, made orthogonal by Löwdin's method, and our own script averages over energy, so counts and shares are approximate.", "A shell's centre is the mean energy of the middle 80% of its filled states, over all its element's atoms, and its marks are the means around their 10% and 90% points. Its count includes its share of the bonds, so a formally empty shell has one too.", "In our tests against measurement (in arXiv:1505.05245 and arXiv:2007.11150), r²SCAN put the d states of Zn and Cd 1.6 to 3.2 eV too high.", "Energies are from the Fermi level, and states are counted down to −12 eV, or −17 for Zn 3d. A shell may have gaps between its marks, so its centre is a mean and needn't be a level. Weight in a distant band can pull a mark far out, and the centre too.", "Densities of states are of both spins, and are converged to about 5%, except beside narrow peaks and in dips. Those at the Fermi level are averaged over about 0.1 eV, so beside a steep edge they take in its tail.", "The empty d shell of Ca is projected on for the shares, and not for the counts.", "The d shell of Ca is wide enough to take in part of the neighbours' states, so its weight at the Fermi level can be too high.", "These states are calculated without spin–orbit coupling, which would split Au 5d."], "caution": "Some of these results are doubtful; see the notes after them.", "structure": {"cell": {"a": 4.352, "c": 26.761}, "sites": [["Ca", "3a", 0, 0, 0], ["Ag", "3b", 0, 0, 0.5], ["Au", "6c", 0, 0, 0.2488], ["Zn", "6c", 0, 0, 0.1272], ["Zn", "6c", 0, 0, 0.4028]], "relaxed_in": "r²SCAN", "starting_structure": "a calculated one from the Alexandria database"}, "values": {"filled_shells": {"Ag 4d": {"electrons_per_atom": 9.9, "centre_eV": -5.34, "lower_mark_eV": -6.9, "upper_mark_eV": -4.3}, "Au 5d": {"electrons_per_atom": 9.8, "centre_eV": -4.91, "lower_mark_eV": -6.7, "upper_mark_eV": -4.0}, "Zn 3d": {"electrons_per_atom": 10.0, "centre_eV": -7.63, "lower_mark_eV": -8.0, "upper_mark_eV": -6.8}}, "states_at_the_fermi_level_per_eV_per_atom": 0.3, "mean_states_per_eV_per_atom_in_ranges_from_the_fermi_level": {"−1.5 to 0 eV": 0.32, "−0.3 to 0 eV": 0.34, "0 to 0.3 eV": 0.3, "0 to 1.5 eV": 0.31}, "shares_at_the_fermi_level_percent": {"Ca 3d": 19, "Au 5d": 5, "Ag 4d": 1, "Zn 3d": 1, "the rest": 74}, "states_at_the_fermi_level_per_eV_per_atom_of_its_element": {"Ca 3d": 0.45, "Ag 4d": 0.03, "Au 5d": 0.063, "Zn 3d": 0.005}}, "ground_state": {"method": "r²SCAN", "program": "our DFT code", "energy_above_hull_meV_per_atom": 115, "magnetic_order": "none"}, "notes_on_the_results": {"notes": ["Within 1.5 eV of the Fermi level the density of states, per eV and atom and averaged over about 0.1 eV, is highest (0.39) at −0.80 eV. Within 1.5 eV of the Fermi level it is lowest (0.23) at −1.20 eV.", "The rest of the states lies in shells that aren't named, such as most elements' outer s, or in no orbital, as between the atoms. At the Fermi level it is so large that the named shells are a poor description. Most metals' empty p shells aren't projected on, so their neighbours' counts and shares take in part of that weight."]}, "run_times": {"this_property": ["Our DFT code, r²SCAN single point with density of states, 2 runs (8 atoms, 10×10×10 k-mesh, 18×18×18 k-mesh for the density of states): 22 to 48 s each on 16 vCPUs.", "Of these, the runs added for the analysis of the shells (methods run: r²SCAN) used 13 vCPU-minutes.", "Of these, the runs added for the analysis of the Fermi level (methods run: r²SCAN) used 5.9 vCPU-minutes.", "A calculation may also rest on runs that weren't added for it."]}}